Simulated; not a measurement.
{"formula": "Sc4Ru2PtIn", "space_group": "R-3m", "property": "Mössbauer parameters", "of": {"nucleus": "99Ru"}, "method": {"name": "r²SCAN", "program": "dft", "known_error": "In our tests its isomer shifts missed 11 measured ones by 0.06 mm/s on average, of a range of 1.9."}, "notes": ["The parameters are for atoms at rest. Velocities are for the γ ray of 89.4 keV. The coupling is eQVzz, for the excited level's tabulated quadrupole moment Q of +231 mb (Stone, IAEA, INDC(NDS)-0833, 2021).", "The isomer shift is against Ru metal, from the density at the nucleus by a straight line that is fitted to the measured shifts of 11 sites. Four of those are complex ions, which we calculated in salts of our own choice. We haven't compared this nucleus's calculated couplings with measured ones.", "Spin–orbit coupling is left out, which can move the gradients at and beside Pt and In. In our tests it moved some heavy elements' by next to nothing, and Bi's in Bi₂Se₃ by over half."], "values": {"sites": {"Ru": {"isomer_shift_mm_per_s": -0.08, "quadrupole_coupling_mm_per_s": -0.12, "Vzz_1e21_V_per_m2": -1.49, "asymmetry": 0, "Vzz_axis": "along c (towards a neighbouring Sc)"}}}, "structure": {"cell": {"a": 4.646, "c": 22.958}, "sites": [["Sc", "6c", 0, 0, 0.1196], ["Sc", "6c", 0, 0, 0.3713], ["Ru", "6c", 0, 0, 0.2494], ["Pt", "3a", 0, 0, 0], ["In", "3b", 0, 0, 0.5]], "relaxed_in": "r²SCAN", "starting_structure": "a calculated one from the Alexandria database"}, "ground_state": {"method": "r²SCAN", "program": "dft", "energy_above_hull_meV_per_atom": 81, "magnetic_order": "none"}, "notes_on_the_results": {"notes": ["By Löwdin's projections, Ru's d orbitals hold 7.55 electrons, and dxy + dx²−y² − (dxz + dyz)/2 − dz² is 0.00, with z along the axis of Vzz. These counts move charge from anions to cations, so they compare only between sites with like neighbours, and to about 0.03 electron. A positive imbalance makes Vzz more positive, but uneven p orbitals, which aren't counted, often outweigh it."]}, "run_times": {"this_property": ["r²SCAN single point with electric field gradients (8 atoms, 2,916 k-points): 15 s on 16 vCPUs (AMD EPYC).", "r²SCAN single point with electric field gradients (8 atoms, 1,372 k-points): 24 s on 4 vCPUs (AMD EPYC).", "r²SCAN single point (8 atoms, 784 k-points): 39 s on 4 vCPUs (Intel Xeon).", "Together these used 8.2 vCPU-minutes."]}}